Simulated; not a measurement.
{"formula": "CoB", "space_group": "Pnma", "property": "surface energy and work function", "of": {"face": "(1 0 0)", "termination": "Co, with B at 0.74 Å beneath it as cut"}, "method": {"name": "r²SCAN on a slab", "program": "dft", "known_error": "In our r²SCAN tests, work functions were 0.2 eV too low on average and up to 0.7 (37 faces of 16 crystals), and five elements' mean surface energies within 21% of measurement; compounds' are untested."}, "notes": ["The slab has no spin, so any moment that Co would take up at the face is left out.", "The surface stress is rough: in our test on one face of a metal, it went from 0.8 to 1.9 N/m with the mesh and the thickness.", "The cut breaks 50.8 Co–B (2.06 to 2.13 Å) and 50.8 Co–Co (2.58 to 2.73 Å) bonds per nm², for the two new faces together.", "The slab is bare and stoichiometric. A learned potential (PET-OMat) chose its cut and starting positions, from which r²SCAN relaxed it. A reconstruction may have been missed, and no other thickness was tried."], "caution": "The crystal's structure or ground state is in some doubt; see the notes after the results.", "structure": {"cell": {"a": 5.114, "b": 3.044, "c": 3.881}, "sites": [["Co", "4c", 0.1772, 0.25, 0.1276], ["B", "4c", 0.0322, 0.25, 0.6251]], "relaxed_in": "r²SCAN", "starting_structure": "a measured one from the Crystallography Open Database", "slab": {"atoms": 24, "thickness_A": 15.3, "surface_cell": {"a": 3.04, "b": 3.88, "gamma": 90.0}}}, "values": {"surface_energy_J_per_m2": 3.32, "work_function_eV": 4.28, "tensile_surface_stress_averaged_over_directions_N_per_m": 2.0, "outer_atoms_move_out_from_slab_middle_A": {"Co": -0.18}}, "ground_state": {"method": "r²SCAN", "program": "dft", "energy_above_hull_meV_per_atom": 0, "magnetic_order": "none"}, "notes_on_the_results": {"notes": ["The remaining notes are on the crystal's structure and ground state.", "The ground state's bands, in r²SCAN, touch or overlap only slightly, and that functional can close a real gap."]}, "run_times": {"this_property": ["The learned potential PET-OMat, first guess at the structure, which DFT may not use (8 atoms): 11 s on 4 vCPUs (AMD EPYC).", "The learned potential PET-OMat, screening and relaxations of candidate slabs, 3 runs (at most 112 atoms): from 36 s (1 face) to 3.3 min (14 faces) on 16 vCPUs (AMD EPYC), summing to 4.9 min.", "r²SCAN relaxation in a fixed cell, 4 runs (cell with vacuum): from 40 s (24 atoms, 96 k-points, 4 steps) to 3.8 min (24 atoms, 96 k-points, 8 steps) on 16 vCPUs, summing to 9.7 min.", "r²SCAN single point, 7 runs: from 11 s (8 atoms, 3,332 k-points) to 45 s (24 atoms, 252 k-points, cell with vacuum) on 16 vCPUs, summing to 3.0 min.", "Together these used 4.7 vCPU-hours.", "These runs were for 4 cuts of its faces together."]}}